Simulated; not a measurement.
{"formula": "Ag3PuF8", "space_group": "C2/m", "property": "magnetic ground state among collinear orders", "method": {"name": "r²SCAN+U (U = 1 eV on Pu)", "program": "dft", "known_error": "Our tests don't give its error for the magnetic order of a compound of Np or Pu, and it can choose the wrong order, or give one to a crystal that really has none."}, "notes": ["The moments are spins alone, and a site's is that within a sphere whose radius is about 0.4 of its atom's shortest bond.", "A label such as Ag1 counts that element's sites, in the structure's order.", "The values with spin–orbit coupling rest on a further run, with no atom moved and the spins started along c. All the others leave it out. A small change in an actinide's spin doesn't show that the coupling matters little.", "The polarisation is averaged over about 0.1 eV.", "The moments on plutonium are the spins alone, without the orbital moment, which opposes the spin and is usually as large or larger. The real moments on plutonium, and their order, may be quite different, or they may vanish."], "caution": "Some of these results are doubtful; see the notes after them.", "structure": {"cell": {"a": 7.835, "b": 7.807, "c": 6.734, "beta": 123.16}, "sites": [["Ag", "2a", 0, 0, 0], ["Ag", "4h", 0, 0.2434, 0.5], ["Pu", "2b", 0, 0.5, 0], ["F", "4i", 0.1342, 0, 0.7874], ["F", "4i", 0.3967, 0, 0.2482], ["F", "8j", 0.125, 0.2658, 0.2281]], "relaxed_in": "r²SCAN+U (U = 1 eV on Pu)", "starting_structure": "a guess, made by putting other elements into another crystal's structure, and relaxing or resizing it with learned potentials"}, "values": {"magnetic_order": "ferrimagnetic", "kind_of_order_is_decided_in_this_method": true, "net_moment_μB_per_formula_unit": 3.0, "magnetisation_T": 0.2, "site_moments_μB": {"Ag1": -0.39, "Ag2": -0.14, "Pu": 3.56, "F1": -0.09}, "spin_polarisation_at_fermi_level_percent": 100, "whole_band_gap_of_the_insulating_spin_eV": 2.7, "with_spin_orbit": {"sizes_of_spin_moments_μB": {"Ag": {"from": 0.13, "to": 0.37}, "Pu": 3.41}, "net_spin_moment_μB_per_formula_unit": 2.93}, "without_it_on_the_same_k_points": {"sizes_of_spin_moments_μB": {"Ag": {"from": 0.14, "to": 0.39}, "Pu": 3.56}, "net_spin_moment_μB_per_formula_unit": 3.0}, "list_of_orders": [{"order": "the ground state's order (spins opposed in all of the Ag1–Pu pairs at 3.91 Å, all at 5.64 Å and none of the Ag1–Ag1 pairs at 6.73 Å)", "energy_meV_per_magnetic_atom": 0}, {"order": "spins opposed in half of the Ag1–Pu pairs at 3.91 Å, none at 5.64 Å and none of the Ag1–Ag1 pairs at 6.73 Å", "energy_meV_per_magnetic_atom": 12.0}, {"order": "spins opposed in all of the Ag1–Pu pairs at 3.91 Å, none at 5.64 Å and all of the Ag1–Ag1 pairs at 6.73 Å", "energy_meV_per_magnetic_atom": 12.1}]}, "ground_state": {"method": "r²SCAN+U", "program": "dft", "energy_above_hull_meV_per_atom": 20}, "notes_on_the_results": {"notes": ["By their coarse meshes of k-points, the list's energies can be several meV off.", "The crystal's relaxation began in space group I4/mmm with 12 atoms in the primitive cell, and didn't keep that symmetry.", "This is the lowest state found from 12 collinear starts. The list's distances and energies, per Pu, are from rougher runs with fewer k-points, on the structure relaxed from parallel spins. Some spins of a parallel start turned over by themselves, so there is no relaxed parallel state to compare with. The list leaves out further states, from +18.8 up.", "The electrons with a U may settle in several states, and this is the lowest that a search found in this cell. The orbitals with a U have less symmetry than the starting structure, and the atoms were free to follow. An order of f orbitals can distort a crystal far more here than it really does. A run that starts from free atoms' orbitals, with high parallel spins, ends instead in another metallic state. That lies 15 meV per atom above the lowest state that a search of the orbitals finds, with both on a starting guess that a learned potential had relaxed and DFT hadn't.", "The ground state's Fermi level lies about 0.2 eV below a gap of about 1.3 eV, with 1 hole between them for every 12 atoms. It is a half-metal, with its gap in the minority spin.", "The crystal comes out as a metal with its U, which suits insulators: a U favours moments, and an order of charges or orbitals that would open a gap can be missed."]}}